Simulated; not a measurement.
{"formula": "RbKBr2", "space_group": "R-3m", "property": "orbital make-up of the electronic states", "method": {"name": "r²SCAN+rVV10, with Löwdin's projections of the states", "program": "our DFT code", "known_error": "In our tests on 61 crystals, our DFT code and VASP agreed within 0.05 eV on a centre and 1 point on a share nine times in ten, but another choice of orbitals often changes a share by 10 to 60% of itself, and typically moves a centre by 0.1 eV, or by 0.3 for an early metal's d and 0.7 for a metal's p."}, "notes": ["Our DFT code projects the states on free atoms' orbitals, made orthogonal by Löwdin's method, and our own script averages over energy, so counts and shares are approximate.", "A shell's centre is the mean energy of the middle 80% of its filled states, over all its element's atoms, and its marks are the means around their 10% and 90% points. Its count includes its share of the bonds, so a formally empty shell has one too.", "Energies are from the valence-band top, and states are counted down to −17 eV. A shell may have gaps between its marks, so its centre is a mean and needn't be a level. Weight in a distant band can pull a mark far out, and the centre too.", "The shares of the highest filled and the lowest empty state are means over any states that are degenerate with them. Those within 0.3 eV can differ, since a flatter band nearby can outweigh that state.", "These states are calculated without spin–orbit coupling, which would split Br 4p and Rb 4p.", "The remaining notes are on the crystal's structure and ground state.", "The gap of a halide in r²SCAN+rVV10 is typically 25 to 35% too narrow, by our tests."], "caution": "Some of these results are doubtful; see the notes after them.", "values": {"filled_shells": {"Rb 4p": {"electrons_per_atom": 6.0, "centre_eV": -8.73, "lower_mark_eV": -8.8, "upper_mark_eV": -8.7}, "K 3p": {"electrons_per_atom": 6.0, "centre_eV": -11.41, "lower_mark_eV": -11.6, "upper_mark_eV": -11.3}, "Br 4p": {"electrons_per_atom": 5.8, "centre_eV": -0.44, "lower_mark_eV": -0.9, "upper_mark_eV": -0.2}}, "shares_within_0.3_eV_of_the_valence_band_top_percent": {"Br 4p": 98, "the rest": 2}, "shares_within_0.3_eV_of_the_conduction_band_bottom_percent": {"Br 4p": 2, "the rest": 98}, "shares_of_the_highest_filled_state_percent": {"Br 4p": 99, "the rest": 1}, "shares_of_the_lowest_empty_state_percent": {"the rest": 100}}, "structure": {"cell": {"a": 4.726, "c": 23.247}, "sites": [["Rb", "3a", 0, 0, 0], ["K", "3b", 0, 0, 0.5], ["Br", "6c", 0, 0, 0.2457]], "relaxed_in": "r²SCAN+rVV10", "starting_structure": "a calculated one from the Alexandria database"}, "ground_state": {"method": "r²SCAN+rVV10", "program": "our DFT code", "energy_above_hull_meV_per_atom": 4, "magnetic_order": "none"}, "notes_on_the_results": {"notes": ["The highest energy at which Rb 4p holds most of the states is −8.61 eV, and the next band begins 7.45 eV above that. The highest energy at which K 3p holds most of the states is −11.31 eV, and the next band begins 2.50 eV above that.", "The rest of the states lies in shells that aren't named, such as most elements' outer s, or in no orbital, as between the atoms. At the conduction-band bottom it is so large that the named shells are a poor description. Most metals' empty p shells aren't projected on, so their neighbours' counts and shares take in part of that weight."]}, "run_times": {"this_property": ["Our DFT code, r²SCAN+rVV10 single point with density of states (4 atoms, 6×6×6 k-mesh, 14×14×14 k-mesh for the density of states): 15 s on 16 vCPUs (Intel Xeon)."]}}